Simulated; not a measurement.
{"formula": "Ba5Au2In", "space_group": "I4/mcm", "property": "Bader charges", "method": {"name": "r²SCAN, with Bader's analysis of the density", "program": "our DFT code", "known_error": "In our tests on over 100 crystals, our DFT code's and VASP's mean charges of an element differed by 0.01 e in the median, and by about 0.3 e at most, in perchlorates, where our DFT code's match a calculation with all the electrons."}, "notes": ["A Bader charge is not an oxidation state: in a salt it's usually smaller, and in an alloy it also counts how the atoms share the space.", "Our own script averages the atoms' charges, and gives any maximum of the density on a bond between two like atoms of a non-metal or metalloid to those atoms.", "Electrons between the atoms, as in an electride, count as an atom's unless the density has a maximum there.", "The values leave out spin–orbit coupling."], "caution": "The crystal's structure or ground state is in some doubt; see the notes after the results.", "values": {"mean_charges_e": {"Ba": 1.0, "Au": -1.45, "In": -2.07}, "mean_basin_volumes_Å3": {"Ba": 35.4, "Au": 40.8, "In": 63.4}, "electrons_outside_the_atoms_per_formula_unit": 0.04}, "structure": {"cell": {"a": 8.989, "c": 16.004}, "sites": [["Ba", "4c", 0, 0, 0], ["Ba", "16l", 0.1694, 0.6694, 0.1386], ["Au", "8h", 0.3776, 0.8776, 0], ["In", "4a", 0, 0, 0.25]], "relaxed_in": "r²SCAN", "starting_structure": "a calculated one from the Alexandria database"}, "ground_state": {"method": "r²SCAN", "program": "our DFT code", "energy_above_hull_meV_per_atom": 1, "magnetic_order": "ferromagnetic", "kind_of_order_is_decided_in_this_method": false}, "notes_on_the_results": {"notes": ["The density has maxima away from the nuclei, whose 0.04 electrons per formula unit belong to no atom.", "The remaining notes are on the crystal's structure and ground state.", "The magnetic order is undecided, since no order with opposed spins was tried. DFT often gives a metal weak moments that the real one lacks, so this one's may not be real."]}, "run_times": {"this_property": ["Our DFT code, r²SCAN single point with Bader charges (16 atoms, 147 k-points, spin-polarised): 84 s on 16 vCPUs (Intel Xeon)."]}}